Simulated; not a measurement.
{"formula": "Ca3Si9B36C", "space_group": "R3m", "property": "Seebeck coefficient against doping and temperature", "of": {"carriers": "electrons"}, "method": {"name": "Boltzmann equation at a constant relaxation time, on HSE06's bands with spin–orbit coupling, as our own script fitted them to its levels and r²SCAN's", "program": "The DFT code and BoltzTraP2 26.3.1", "known_error": "In our only tests with gaps over 1 eV in r²SCAN, on three oxides and TiCoSb, whose gaps reach 2.2 eV, it fell short of all 14 measured coefficients, typically by a third."}, "notes": ["BoltzTraP2 interpolated the bands from 115 k-points that symmetry leaves distinct, and misses further points near the edges by about 2 meV.", "Each mass is that of one parabolic band with as many electrons and the same conductivity or Seebeck coefficient.", "The values without an axis are for grains of all orientations side by side.", "While one sign of carrier conducts, the coefficient depends on how the relaxation time changes with energy, and not on its length. The second set of values has scattering in proportion to the density of states, which in doped crystals missed measurements by more, nearly always falling short, and sometimes had the wrong sign.", "The highest power factor is sought among the dopings of 10¹⁷ to 10²¹ per cm³ that give the coefficient the carriers' own sign, and leave the Fermi level within 0.5 eV of the gap.", "Doping only moves the Fermi level in the static crystal's bands, which is crude at 10²¹ per cm³. Phonon drag and polarons are left out, and whether the crystal can be so doped or so heated isn't calculated.", "The remaining notes are on the crystal's structure and ground state.", "The gap in r²SCAN is typically 20 to 30% too narrow, by our tests."], "values": {"net_doping_per_cm3": [1e+18, 1e+19, 1e+20, 1e+21], "seebeck_coefficient_microvolt_per_K": {"300 K": [-471, -275, -100, -22], "600 K": [-551, -353, -164, -49], "900 K": [-600, -402, -210, -77]}, "seebeck_coefficient_with_scattering_by_density_of_states_microvolt_per_K": {"300 K": [-438, -244, -77, 22], "600 K": [-514, -317, -130, 21], "900 K": [-555, -358, -164, 7]}, "seebeck_coefficient_by_axis_microvolt_per_K": {"a": {"300 K": [-469, -272, -97, -19], "600 K": [-547, -349, -160, -43], "900 K": [-595, -397, -205, -68]}, "c": {"300 K": [-511, -313, -125, -36], "600 K": [-589, -391, -196, -79], "900 K": [-642, -444, -250, -116]}}, "conductivity_over_relaxation_time_1e18_per_ohm_m_s": {"300 K": [0.048, 0.48, 4.7, 32], "600 K": [0.046, 0.46, 4.5, 31], "900 K": [0.043, 0.43, 4.2, 29]}, "conductivity_over_relaxation_time_by_axis_1e18_per_ohm_m_s": {"a": {"300 K": [0.067, 0.67, 6.4, 40], "600 K": [0.063, 0.63, 6.0, 39], "900 K": [0.058, 0.58, 5.5, 36]}, "c": {"300 K": [0.0097, 0.1, 1.3, 17], "600 K": [0.013, 0.13, 1.4, 17], "900 K": [0.014, 0.15, 1.5, 16]}}, "fermi_level_above_the_conduction_band_bottom_eV": {"300 K": [-0.08, -0.02, 0.08, 0.41], "600 K": [-0.21, -0.09, 0.06, 0.39], "900 K": [-0.36, -0.18, 0.02, 0.36]}, "conductivity_mass_in_electron_masses": {"300 K": [0.59, 0.59, 0.6, 0.87], "600 K": [0.61, 0.61, 0.63, 0.9], "900 K": [0.65, 0.65, 0.67, 0.96]}, "seebeck_mass_in_electron_masses": {"300 K": [0.84, 0.83, 0.78, 0.73], "600 K": [0.78, 0.78, 0.75, 0.83], "900 K": [0.76, 0.76, 0.75, 0.89]}, "highest_power_factor_over_relaxation_time_1e10_W_per_m_K2_s": {"300 K": 5.1, "600 K": 12, "900 K": 20}, "doping_at_that_power_factor_per_cm3": {"300 K": 5e+19, "600 K": 1e+20, "900 K": 2e+20}, "seebeck_coefficient_at_that_power_factor_microvolt_per_K": {"300 K": -147, "600 K": -153, "900 K": -153}, "gap_of_these_bands_eV": 2.42}, "structure": {"cell": {"a": 10.146, "c": 16.558}, "sites": [["Ca", "9b", 0.1661, 0.8339, 0], ["Si", "3a", 0, 0, 0.0945], ["Si", "3a", 0, 0, 0.2364], ["Si", "3a", 0, 0, 0.7116], ["Si", "9b", 0.1325, 0.8675, 0.2728], ["Si", "9b", 0.1999, 0.8001, 0.7288], ["B", "9b", 0.0858, 0.9142, 0.5632], ["B", "9b", 0.1432, 0.8568, 0.3982], ["B", "9b", 0.1855, 0.8145, 0.6034], ["B", "9b", 0.2366, 0.7634, 0.4367], ["B", "18c", 0.0007, 0.1783, 0.8642], ["B", "18c", 0.0069, 0.2952, 0.5518], ["B", "18c", 0.0393, 0.3631, 0.4505], ["B", "18c", 0.1603, 0.4908, 0.1356], ["C", "3a", 0, 0, 0.6006]], "relaxed_in": "r²SCAN", "starting_structure": "a guess, made by putting other elements into another crystal's structure, and relaxing or resizing it with learned potentials"}, "ground_state": {"method": "r²SCAN", "program": "dft", "energy_above_hull_meV_per_atom": 0, "magnetic_order": "none"}, "notes_on_the_results": {"notes": ["The bands are r²SCAN's, corrected by a fit to HSE06's own levels at 33 k-points. Near the edges the fit misses a point that is left out of it by about 4 meV, on average.", "The bands have a gap of 2.42 eV, against a gap of 1.87 eV in r²SCAN with spin–orbit coupling.", "Within 0.3 eV of their bottom, the conduction bands have minima at Γ (one valley)."]}, "run_times": {"this_property": ["r²SCAN+SOC single point with band energies, 6 runs (49 atoms, 3×3×3 k-mesh): from 27 s (bands at 4 k-points) to 4.3 min (bands at 82 k-points) on 16 vCPUs, summing to 9.7 min.", "Gaussian-process model of a hybrid's correction to the bands, 3 runs: 1 to 2 s each on 4 vCPUs (AMD EPYC), summing to 5 s.", "HSE06+SOC single point with band energies, 3 runs (49 atoms, 9 k-points, light settings): from 5.5 min to 11 min (both of those: bands at 9 k-points) on 32 vCPUs (Intel Xeon), summing to 25 min.", "BoltzTraP2, band interpolation and Boltzmann transport (49 atoms, 30 bands, 115 irreducible k-points): 4 s on 4 vCPUs (AMD EPYC).", "BoltzTraP2, band interpolation and search for valleys (49 atoms, 30 bands, 115 irreducible k-points): 2 s on 4 vCPUs (AMD EPYC).", "Together these used 16 vCPU-hours."]}}